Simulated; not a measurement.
{"what": "Modifying a surface, as before an etch: added Br, on bare Ru(0001)", "coverage": "4 Br atoms in the cell, which is 5.3 per nm², or 1/3 for each (1×1) cell of the unreconstructed face", "series": "The coverage changes, through 1, 3, 4, 6, 9 and 12 in the cell.", "method": "Plane-wave PAW DFT in our DFT code, with a smooth cutoff centred on 570 eV, a shifted 4×4 mesh, a dipole correction, and Gaussian smearing of 0.2 eV, extrapolated to zero. Slabs and gases were relaxed in r²SCAN+rVV10. RPBE and rev-vdW-DF2 are single points on the r²SCAN+rVV10 structures and lattice, and of those only rev-vdW-DF2 has dispersion. The cell keeps the untreated lattice, so a modified layer can be strained. Energies have no zero-point, thermal or spin–orbit terms, and none is a barrier. Each slab's energy had a search for lower electronic states, spin-polarised ones included. Each gas is the lowest of a few shapes, in each functional's own lowest spin, which needn't be the measured ground state.", "starting_surface": "Ru₆₀, over 75.6 Å². The slab was cut from the bulk crystal, with 5 atomic layers. The lowest 2 are held at the bulk's places.", "search": "Basin hopping with short anneals, on the learned potentials PET-MAD-XS and PET-MAD-S (1.6), which have no spin, tried 10,118 structures, with the added atoms on the surface, in its bonds and beneath it. The lowest structures with other added elements were also tried here, first on a learned potential. The surface's own atoms could move, but none was added or lost. A structure didn't count if a molecule had come off, if two like added atoms had bonded, if one lay among the held atoms, or if it stood over 6 Å above the starting top. DFT calculated 7 of them and relaxed 3, with PET-MAD-S choosing the optimiser's steps. DFT ranked them without spin, apart from the few that had a search for lower states. The lowest in this cell needn't be the real surface's form, nor one that it can reach.", "known_errors": "This kind's check against measurements passed for structures, and missed for energies and levels. In r²SCAN+rVV10, 25 bond lengths of adatoms on metals, Si and Ge were off by a mean 1.3% (0.03 Å), and the commonest site was right in all 30 layers, though for I on Ni(100) the lowest structure was a rebuilt one, and not the measured overlayer. It overbound H, O, Cl and I on metals by a mean 12% of the bond to the free atom (0.41 eV in 14 cases, against a mark of 8%), and by 28% in the four with a halogen. On those 14, rev-vdW-DF2 erred by 12% and RPBE by 5%. They take the lowest calculated coverage, which can be below the measured one. In r²SCAN+rVV10, eight changes of a work function, ionisation energy or electron affinity were off by a mean 38% (0.51 eV, against a mark of 25%), and 11 of 12 measured signs were right. The largest error was 87% (2.6 eV), for O on diamond, where the search found a rebuilt layer that the real surface needn't have. Against nine measured enthalpies of reactions among main-group gases, the bare electronic energies were off by a mean 2% (0.16 eV) in r²SCAN+rVV10, 8% in RPBE, 5% in rev-vdW-DF2 and 2% in HSE06. Against four of tungsten's fluorides, which also lack spin–orbit coupling, r²SCAN+rVV10 overbound by a mean 7% (0.9 eV). Removal energies haven't been checked against measurements, and aren't etch rates. They can jump by several eV between coverages, with how well the hole heals. Of about 1,600 whose remaining atoms another calculation also reached, a fifth were over 10% lower with the rest in its lowest known form. RPBE's removal energies can be far below the others'. In one test each on Si, TiN and HfO₂, relaxing the slabs in RPBE at its own volume raised them by 1, 5 and 19% (up to 0.65 eV), which closed under a fifth of that difference. A second search, twice as hard and from another seed, ended over 0.05 eV a cell above or below the first in 3 of 78 plain overlayers, and in 33 of 76 rebuilt layers. Those 33 differed by a median 3% of the mean reaction energy (0.04 eV), and four by over 10%. On the same structures and one k-point, VASP differed from our DFT code by a mean 0.7% in both 173 reaction energies (0.01 eV) and 100 removal energies (0.03 eV). We relaxed two coverages of N on this face again in r²SCAN+rVV10, on a slab with two more free layers. That raised their mean energies from N₂ by 7 and 18% (0.10 and 0.03 eV), and moved their changes of the work function by under 10%.", "lowest_structure_in_r²SCAN+rVV10": "The added atoms lie on the surface, and break none of its back bonds.", "reaction_energies_eV (negative is downhill)": [{"reaction": "1/2 Br₂(g) → Br(surface)", "mean_from_the_starting_surface": {"r²SCAN+rVV10": -2.8, "RPBE": -1.94, "rev-vdW-DF2": -2.52}, "methods_on_its_sign": "they agree", "mean_from_3_to_4_in_the_cell": {"r²SCAN+rVV10": -2.86, "RPBE": -1.95, "rev-vdW-DF2": -2.56}}, {"reaction": "Br(g) → Br(surface)", "mean_from_the_starting_surface": {"r²SCAN+rVV10": -3.97, "RPBE": -3.06, "rev-vdW-DF2": -3.76}, "methods_on_its_sign": "they agree"}, {"reaction": "HBr(g) → Br(surface) + 1/2 H₂(g)", "mean_from_the_starting_surface": {"r²SCAN+rVV10": -2.28, "RPBE": -1.47, "rev-vdW-DF2": -2.07}, "methods_on_its_sign": "they agree"}], "taking_off_an_atom": {"about": "The energy to take one atom of the surface into the gas, alone or with ligands from within 5 Å. PET-MAD-S ranked up to 12 unlike atoms that have enough within that reach, mostly with only their own and the nearest others, and DFT relaxed what the easiest of those left behind. That had no further search, so each value is an upper bound on its reaction's energy in this cell. A lone atom was taken from a modified site. Bonds and moves are net changes, since a like atom can drop into the hole. Only these products were tried.", "from_this_surface": [{"leaves_as": "Ru(g)", "its_unpaired_electrons_in_r²SCAN+rVV10": 4, "energy_eV": {"r²SCAN+rVV10": 8.25, "RPBE": 7.17, "rev-vdW-DF2": 8.62}, "methods_on_the_sign": "they agree", "bonds_cut": {"Ru–Ru": 9, "Ru–Br": 1}, "atoms_tried": 1, "largest_move_of_the_rest_Å": 0.1}, {"leaves_as": "RuBr₃(g)", "its_unpaired_electrons_in_r²SCAN+rVV10": 3, "energy_eV": {"r²SCAN+rVV10": 10.39, "RPBE": 7.49, "rev-vdW-DF2": 10.03}, "methods_on_the_sign": "they agree", "bonds_cut": {"Ru–Ru": 9, "Ru–Br": 8}, "its_ligands": "It had 1 of its 3 ligands, and took 2 from other atoms.", "atoms_tried": 1, "largest_move_of_the_rest_Å": 0.07}, {"leaves_as": "RuBr₄(g)", "its_unpaired_electrons_in_r²SCAN+rVV10": 4, "energy_eV": {"r²SCAN+rVV10": 11.82, "RPBE": 8.2, "rev-vdW-DF2": 10.93}, "methods_on_the_sign": "they agree", "bonds_cut": {"Ru–Ru": 9, "Ru–Br": 11}, "its_ligands": "It had 1 of its 4 ligands, and took 3 from other atoms.", "atoms_tried": 1, "largest_move_of_the_rest_Å": 0.06}], "from_the_starting_surface": [{"leaves_as": "Ru(g)", "its_unpaired_electrons_in_r²SCAN+rVV10": 4, "energy_eV": {"r²SCAN+rVV10": 8.33, "RPBE": 7.4, "rev-vdW-DF2": 8.71}, "methods_on_the_sign": "they agree", "bonds_cut": {"Ru–Ru": 9}, "atoms_tried": 1, "largest_move_of_the_rest_Å": 0.05}]}, "the_modified_layer": {"about": "All in r²SCAN+rVV10, as means over each group. For the surface's own atoms, two numbers are the values before and after the modification. Bonds are judged by distance. A back bond joins two of the starting surface's atoms, other than H and terminal groups, and counts as broken once it's 25% longer or another atom has gone into it. ICOHP (more negative for a stronger covalent bond, and not a bond energy) and the bond order ICOBI come from our DFT code's own, still provisional projection, and compare only between bonds of the same elements. Bader's charges are left out where their basins are in doubt. Löwdin's depend on the projection, and show only trends.", "added_atoms": [{"atoms": "4 Br, bonded to 3 Ru, in an fcc hollow", "height_over_those_Å": 2.1, "Bader_charge_e": -0.38, "Löwdin_charge_e": -0.18, "Br–Ru": {"length_Å": 2.607, "ICOHP_eV": -1.73, "ICOBI": 0.28}}], "lowest_and_highest_added_atom_over_the_starting_top_Å": [2.09, 2.09], "mean_distance_to_the_nearest_like_added_atom_Å": {"Br": 4.67}, "the_surface's_atoms": [{"atoms": "12 Ru, bonded to 1 Br of the added atoms", "rise_Å": -0.01, "Bader_charge_e": [-0.06, 0.08], "change_of_Löwdin_charge_e": 0.07, "back_bonds_an_atom": {"before": 9.0, "kept": 9.0}, "kept_back_bonds": {"to": "Ru", "length_Å": [2.656, 2.653], "ICOHP_eV": [-1.57, -1.52], "ICOBI": [0.358, 0.338]}}], "broken_back_bonds_in_the_cell": 0}, "levels_eV": {"work_function_before_and_after": {"r²SCAN+rVV10": [5.08, 4.62], "RPBE": [4.8, 4.35], "rev-vdW-DF2": [5.23, 4.65]}, "its_change": {"r²SCAN+rVV10": -0.46, "RPBE": -0.45, "rev-vdW-DF2": -0.59}}, "other_structures": {"others_that_r²SCAN+rVV10_relaxed_to_within_0.01_to_0.2_eV_a_cell": 1, "some_with_other_sites_or_bonds (which needn't be the next lowest)": [{"r²SCAN+rVV10_energy_above_this_one_eV_a_cell": 0.25, "added_atoms": "4 Br bonded to 3 Ru, in an hcp hollow. Broken bonds of the surface's own: 0."}]}, "structure": {"about": "Relaxed in r²SCAN+rVV10, in Cartesian Å, and without its 36 deepest atoms.", "cell": [[9.343, 0.0, 0.0], [-4.671, 8.091, 0.0], [0.0, 0.0, 28.0]], "added": ["Br 4.67 8.09 12.54", "Br 2.34 4.04 12.54", "Br 0.00 8.09 12.54", "Br 7.01 4.05 12.54"], "others": ["Ru 3.11 2.71 10.44", "Ru 3.12 8.09 10.44", "Ru 5.44 6.75 10.44", "Ru -1.56 5.38 10.44", "Ru -1.55 8.09 10.44", "Ru 0.77 1.34 10.44", "Ru 0.79 4.04 10.44", "Ru 0.77 6.75 10.44", "Ru 3.11 5.38 10.44", "Ru 5.44 1.34 10.44", "Ru 5.46 4.05 10.44", "Ru 7.78 2.71 10.44", "Ru 1.56 5.39 8.40", "Ru 3.89 1.35 8.40", "Ru 3.89 4.05 8.40", "Ru 6.23 5.39 8.40", "Ru 8.56 1.35 8.40", "Ru -0.78 4.05 8.40", "Ru -3.11 8.09 8.40", "Ru 1.56 8.09 8.40", "Ru -0.78 6.74 8.40", "Ru 1.56 2.70 8.40", "Ru 3.89 6.74 8.40", "Ru 6.23 2.70 8.40"]}, "run_times": ["r²SCAN+rVV10 relaxation of the starting surface in our DFT code, with other functionals' single points (60 atoms): 1,466 s on 16 vCPUs (AMD EPYC).", "r²SCAN+rVV10 relaxations of a gas in our DFT code, with other functionals' single points, 7 runs (1 to 5 atoms): 29 to 2,748 s each on 8 vCPUs (AMD EPYC).", "relaxations with the treatment undone, on the learned potential PET-MAD-S (1.6): 29 s on 32 vCPUs (AMD EPYC 9755).", "r²SCAN+rVV10 relaxations of the surfaces that products leave behind, in our DFT code, with other functionals' single points, 2 runs (59 to 60 atoms): 719 to 3,175 s each on 32 vCPUs (AMD EPYC, Intel Xeon).", "basin hopping on the learned potentials PET-MAD-XS and PET-MAD-S (1.6), 2 runs (64 atoms): 782 to 826 s each on 16 vCPUs (AMD EPYC).", "r²SCAN+rVV10 relaxations of a coverage's candidates in our DFT code, with other functionals' single points (64 atoms): 1,997 s on 32 vCPUs (Intel Xeon).", "relaxations with a learned potential, and not DFT (64 atoms): 2 s on one shared H100."]}